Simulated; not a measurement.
{"reaction": "SiPhF3 → SiF3 + Ph", "what": "Loss of Ph from trifluoro(phenyl)silane as a radical, in the gas", "ligands": {"Ph": "phenyl"}, "about": "Each species is calculated as one uncharged molecule in vacuum, in its lowest form found, whatever its form in a real solid, liquid or vapour. Molecules are chosen to fill series, and some have never been made.", "series": ["Loss of X from SiF3X as a radical, in the gas", "Loss of Ph from SiPhZ3 as a radical, in the gas"], "method": {"program": "The DFT code, in Gaussian basis sets, with all electrons and scalar relativity (X2C).", "structures": "Shapes, conformers and spins were searched with the learned potential OrbMol-v2. The lowest few of each spin were then relaxed in PBE0-D3(BJ), which also gave the harmonic vibrations. That used x2c-TZVPPall on C and H, and the energies' basis on other atoms.", "energies": "Single points on those structures, each with a search for lower electronic states, in x2c-TZVPPall (quadruple zeta from K on) with added diffuse functions, and with no counterpoise correction. Open shells are unrestricted, and so is a singlet where that lowers it. Each species has the spin that is lowest in ωB97M-V, which is the main method. ωB97M(2) is a double hybrid.", "CCSD(T)": "On restricted Hartree–Fock orbitals, in x2c-TZVPPall, plus MP2's change on going to x2c-QZVPPall with added diffuse functions. Hf to Hg instead have cc-pwCVTZ-PP and cc-pwCVQZ-PP, with core potentials. The valence is correlated, with any shells just under it, and the rest is frozen. It isn't extrapolated to a complete basis.", "thermal_terms": "An ideal gas at 1 bar, of rigid rotors with PBE0-D3(BJ)'s unscaled harmonic vibrations. The entropy of modes under about 100 cm⁻¹ is damped by Grimme's formula. Only one conformer counts, so entropies and free energies of floppy molecules are rough. All the methods share these terms, and the spin–orbit shift.", "charges_and_bond_orders": "Intrinsic charges and spin populations come from the DFT code's own form of intrinsic atomic orbitals, and bond orders are Wiberg–Mayer indices in similar orbitals.", "spin_orbit_coupling": "Only degenerate radicals' first-order lowering is counted, from their PBE0 orbitals, or for a free atom from the DFT code's built-in PBE atom."}, "check_against_measurements": "This reaction counts as unchecked, as the check had too few cases like it. On 36 measured main-group bond enthalpies (nearly all to H, halogens or alkyls, and none of them to Ga or In), ωB97M-V is off by a mean of 10 kJ/mol (3.1%), and passes the marks that were set beforehand.", "check_of_the_search": "Of 139 random reactions that were searched again, with 2.5 times the effort and other random starts, 0 of 263 species and 2 of 32 saddles came out over 4 kJ/mol lower. The largest fall in a barrier was 41 kJ/mol (13%). The reaction enthalpies moved by a mean of 0.1 kJ/mol (0.04%). That leaves out 1 whose repeat hadn't ended.", "products_less_reactants": {"enthalpy_at_298_K_kJ_per_mol": {"ωB97M-V": 466.2, "PBE0-D3(BJ)": 442.0, "r²SCAN-D4": 424.5, "ωB97M(2)": 463.1, "CCSD(T)": 459.0}, "agreement": "The 5 values agree on its sign. They span 42 kJ/mol, or 9% of ωB97M-V's.", "its_parts_kJ_per_mol": {"ωB97M-V electronic energy": 477.6, "spin–orbit shift": 0.0, "PBE0-D3(BJ) zero-point energy": -12.3, "heating to 298 K": 1.0}, "PBE0-D3(BJ)_entropy_at_298_K_J_per_mol_K": 179, "ωB97M-V_Gibbs_energy_at_1_bar_kJ_per_mol": {"298 K": 413, "500 K": 375, "700 K": 337}, "D3(BJ)_dispersion's_part_of_PBE0's_value_kJ_per_mol": 10.9}, "the_broken_bond_in_PBE0-D3(BJ)": {"ligand": "Ph", "distances_Å": {"Si–C": 1.828}, "bond_order": 0.84, "relaxed_force_constant_N_per_m": 343, "ligand's_intrinsic_charge_e": -0.27, "ligand's_Bader_charge_e": -0.67, "electronic_energy_to_part_the_unrelaxed_fragments_kJ_per_mol": 464, "their_relaxation_afterwards_kJ_per_mol": {"the rest": -1, "the ligand": -11}}, "ceilings_on_the_rate": {"method": "A rough ceiling, as no path was searched: the equilibrium constant, times the rate at which the two products would rejoin if every collision of hard spheres 5 Å across did so, and at most kT/h. A barrier to rejoining, a change of spin or the need to line up makes the real rate lower, perhaps by powers of ten. It's the forward rate alone, in the high-pressure limit, so a small molecule at a reactor's pressure can be far slower, and a surface far faster. The rates aren't checked against measurements, and an error of 10 kJ/mol changes one 8-fold at 300 °C. The methods share their entropies, whose error can be tenfold too, and isn't in the spread.", "200 °C": {"log10_of_the_rate_per_s": {"ωB97M-V": -32.2, "PBE0-D3(BJ)": -29.5, "r²SCAN-D4": -27.6, "ωB97M(2)": -31.8, "CCSD(T)": -31.4}, "spread_across_methods_in_powers_of_ten": 4.6, "in_ωB97M-V": {"set_by": "the products' parting", "ΔH_kJ_per_mol": 465, "log10_of_the_prefactor_of_exp(−ΔH/RT)_per_s": 19.1}}, "300 °C": {"log10_of_the_rate_per_s": {"ωB97M-V": -23.2, "PBE0-D3(BJ)": -21.0, "r²SCAN-D4": -19.4, "ωB97M(2)": -22.9, "CCSD(T)": -22.5}, "spread_across_methods_in_powers_of_ten": 3.8, "in_ωB97M-V": {"set_by": "the products' parting", "ΔH_kJ_per_mol": 464, "log10_of_the_prefactor_of_exp(−ΔH/RT)_per_s": 19.1}}, "400 °C": {"log10_of_the_rate_per_s": {"ωB97M-V": -16.9, "PBE0-D3(BJ)": -15.0, "r²SCAN-D4": -13.6, "ωB97M(2)": -16.6, "CCSD(T)": -16.3}, "spread_across_methods_in_powers_of_ten": 3.2, "in_ωB97M-V": {"set_by": "the products' parting", "ΔH_kJ_per_mol": 462, "log10_of_the_prefactor_of_exp(−ΔH/RT)_per_s": 19.0}}}, "species": [{"species": "SiPhF3", "name": "trifluoro(phenyl)silane", "formula": "C6H5F3Si", "spin": "singlet", "starts_relaxed": {"by the learned potential": 16, "by DFT, until clearly higher": 1}, "in_PBE0-D3(BJ)": {"bonds_to_the_centre": [{"ligand": "Ph", "count": 1, "distances_Å": {"Si–C": 1.828}, "bond_order": 0.84, "relaxed_force_constant_N_per_m": 343, "ligand's_intrinsic_charge_e": -0.27}, {"ligand": "F", "count": 3, "distances_Å": {"Si–F": 1.579}, "bond_order": 0.68, "relaxed_force_constant_N_per_m": 568, "ligand's_intrinsic_charge_e": -0.55}], "angles_degrees": {"C–Si–F": [111, 113], "F–Si–F": [106, 107, 108]}, "centre's_charge_e": {"intrinsic": 1.92, "Bader": 3.22}, "dipole_moment_D": 3.19, "highest_filled_level_eV": -7.89, "orbital_gap_eV": 6.63, "zero_point_energy_kJ_per_mol": 265.0, "entropy_at_298_K_J_per_mol_K": 391, "strongest_harmonic_infrared_bands_[cm⁻¹,km/mol]": [[470, 108], [863, 232], [963, 183], [974, 166], [1170, 109]], "atoms_Å": "Si 0.000 0.000 0.000; C 2.742 -0.549 0.253; C 4.044 -0.659 -0.207; C 4.331 -0.401 -1.540; C 3.318 -0.035 -2.413; C 2.016 0.076 -1.954; C 1.712 -0.178 -0.614; H 2.526 -0.760 1.294; H 4.835 -0.950 0.473; H 5.349 -0.489 -1.900; H 3.542 0.162 -3.454; H 1.228 0.355 -2.644; F -0.280 1.417 0.638; F -0.321 -1.062 1.123; F -1.043 -0.182 -1.171"}}, {"species": "SiF3", "name": "silicon trifluoride", "formula": "F3Si", "spin": "doublet", "⟨S²⟩_in_ωB97M-V": 0.751, "starts_relaxed": {"by the learned potential": 16, "by DFT, until clearly higher": 3}, "in_PBE0-D3(BJ)": {"bonds_to_the_centre": [{"ligand": "F", "count": 3, "distances_Å": {"Si–F": 1.581}, "bond_order": 0.73, "relaxed_force_constant_N_per_m": 555, "ligand's_intrinsic_charge_e": -0.54}], "angles_degrees": {"F–Si–F": [108]}, "centre's_charge_e": {"intrinsic": 1.63, "Bader": 2.55}, "centre's_intrinsic_spin_population": 0.83, "dipole_moment_D": 1.11, "highest_filled_level_eV": -7.92, "orbital_gap_eV": 4.48, "zero_point_energy_kJ_per_mol": 22.1, "entropy_at_298_K_J_per_mol_K": 283, "strongest_harmonic_infrared_bands_[cm⁻¹,km/mol]": [[282, 20], [399, 58], [826, 75], [954, 371]], "atoms_Å": "Si 0.000 0.000 0.000; F -1.015 0.765 0.940; F -0.079 0.652 -1.438; F 1.459 0.234 0.562"}}, {"species": "Ph", "name": "phenyl radical", "formula": "C6H5", "smiles": "[c]1ccccc1", "spin": "doublet", "⟨S²⟩_in_ωB97M-V": 0.759}], "run_times": ["search over shapes, conformers and spins, with the learned potential OrbMol-v2, 3 runs (4 to 15 atoms): 17 to 37 s each on 4 vCPUs (AMD EPYC).", "PBE0-D3(BJ) relaxations and vibrations, in the DFT code (15 atoms): 100 s on 8 vCPUs (AMD EPYC).", "single points in four functionals, with PBE0's charges and bond orders, in the DFT code (15 atoms): 75 s on 8 vCPUs (AMD EPYC).", "PBE0-D3(BJ) relaxations and vibrations, in the DFT code, 2 runs (4 to 11 atoms): 28 to 34 s each on 4 vCPUs (AMD EPYC).", "single points in four functionals, with PBE0's charges and bond orders, in the DFT code, 2 runs (4 to 11 atoms): 13 to 41 s each on 4 vCPUs (AMD EPYC).", "CCSD(T) in a triple-zeta basis, and MP2 in a quadruple-zeta one, in the DFT code, 2 runs (11 to 15 atoms): 76 to 489 s each on 16 vCPUs (AMD EPYC, Intel Xeon).", "CCSD(T) in a triple-zeta basis, and MP2 in a quadruple-zeta one, in the DFT code (4 atoms): 16 s on 4 vCPUs (AMD EPYC).", "PBE0-D3(BJ) single points of the two unrelaxed fragments, in the DFT code (4 atoms): 7 s on 4 vCPUs (AMD EPYC)."]}